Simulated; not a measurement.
{"stack": "orthorhombic Hf₀.₅Zr₀.₅O₂(100) on amorphous Al₂O₃", "model": "The clean cell has 285 atoms and is 11.3 × 11.3 Å in the plane. It repeats 13 Å of orthorhombic Hf₀.₅Zr₀.₅O₂ and 11 Å of amorphous Al₂O₃, with no vacuum. The periodic stack has 13 Å of orthorhombic Hf₀.₅Zr₀.₅O₂(100), at its own lattice, and 11 Å of amorphous Al₂O₃, with two abrupt interfaces and no hydrogen. The crystal's longest axis is normal to the interfaces, so it is polarised along them, and not across them. The glass was melted and quenched between the crystal's faces, with springs to keep the crystal whole, on the learned potential NEP89, and then annealed on the learned potential PET-MAD, while a restraint kept the layers from polarising along the normal. This one was chosen from 8 that r²SCAN relaxed, by their energies, gaps, built-in fields and odd coordinations. It was made with Hf, of which Zr then replaced half, in an ordered pattern. r²SCAN aged it by keeping whichever of 322 local disturbances lowered it, and relaxed its atoms and its period. The disorder of so small a cell leaves a built-in field of about 0.3 V/nm in the orthorhombic Hf₀.₅Zr₀.₅O₂, in r²SCAN. It is one model of many possible local structures.", "method": "Plane-wave PAW DFT, with waves that fade out about a cutoff of 510 eV and end at 561, the one k-point (¼, ¼, ¼) and 0.01 eV of Gaussian smearing. The meta-GGA r²SCAN and the screened hybrid HSE06 each relaxed all the atoms, at a fixed lattice. A layer's band edges are calculated apart, in the same functional on a k-mesh, and lined up by the potential at its inner atoms. They are the bulk material's, and lack a thin layer's confinement, though a monolayer's are those of the lone sheet. A crystal's have r²SCAN's shift from spin–orbit coupling, which nothing else has, and a glass's lie in the tails of its bands. The edges of orthorhombic Hf₀.₅Zr₀.₅O₂ are its own crystal's, with the stack's lattice, over the whole zone and with r²SCAN's shift from spin–orbit coupling. The edges of amorphous Al₂O₃ are the mean highest filled and lowest empty levels of 6 bulk cells of about 110 atoms. They lie in its bands' tails, lack spin–orbit coupling, and in HSE06 scatter by 0.16 and 0.10 eV. Learned potentials quenched those cells, which were picked from more for a low energy and a wide gap, and DFT relaxed them.", "known_errors": "Against 36 measured valence offsets at insulators, HSE06 was 0.73 eV off on average (36% of their size), mostly too low. That missed our marks, but beat predicting no change between like cases. Against 21 measured barriers for electrons, counted from either edge of the channel, HSE06 was 0.62 eV off on average (19% of their size). That missed our marks, but beat predicting no change between like cases. Laboratories differ by over 1 eV on several of these pairs, and many samples have an interlayer that these stacks lack. So small an interface with a glass has a dipole of its own: over the unstrained models of SiO₂ on Si(001), HSE06's barrier for holes runs from 3.4 to 4.1 eV, a range of 18%. G₀W₀'s edges aren't shown to be better than the hybrids'. It has no vertex terms or vibrations, its gap of Si is 1.41 eV, or 26% over the 1.12 measured at room temperature, and a start from r²SCAN made seven crystals' gaps 6 to 15% narrower.", "band_offsets": [{"at": "interface 1, orthorhombic Hf₀.₅Zr₀.₅O₂(100) under amorphous Al₂O₃", "from": "orthorhombic Hf₀.₅Zr₀.₅O₂", "into": "amorphous Al₂O₃", "barrier for holes, eV": {"HSE06": -0.33, "HISS": -0.33, "TASK": -0.44, "r²SCAN": -0.42}, "barrier for electrons, eV": {"HSE06": 0.2, "HISS": 0.39, "TASK": 1.36, "r²SCAN": 0.34}}, {"at": "interface 2, orthorhombic Hf₀.₅Zr₀.₅O₂(100) over amorphous Al₂O₃", "from": "orthorhombic Hf₀.₅Zr₀.₅O₂", "into": "amorphous Al₂O₃", "barrier for holes, eV": {"HSE06": -0.47, "HISS": -0.47, "TASK": -0.56, "r²SCAN": -0.55}, "barrier for electrons, eV": {"HSE06": 0.35, "HISS": 0.54, "TASK": 1.48, "r²SCAN": 0.47}}], "layers": [{"material": "orthorhombic Hf₀.₅Zr₀.₅O₂", "heights_angstrom": [0.0, 13.2], "bulk_gap_eV": {"HSE06": 5.57, "HISS": 6.44, "TASK": 5.2, "r²SCAN": 4.45}, "the edges' shifts by G₀W₀ from HSE06, in the bulk crystal, eV": {"valence": -0.77, "conduction": 0.06}, "HSE06's slope of an electron's energy along z, eV/nm, by a fit that is drawn towards zero where the sites scatter": -0.2}, {"material": "amorphous Al₂O₃", "heights_angstrom": [13.2, 24.4], "bulk_gap_eV": {"HSE06": 5.44, "HISS": 6.51, "TASK": 6.12, "r²SCAN": 4.37}, "HSE06's slope of an electron's energy along z, eV/nm, by a fit that is drawn towards zero where the sites scatter": 0.36}], "this_cell's_own_gap_at_its_k_point_eV": {"HSE06": 5.42, "HISS": 6.28, "TASK": 5.0, "r²SCAN": 4.2}, "structure_in_HSE06": {"lattice_angstrom": [[11.307, 0.0, 0.0], [0.048, 11.343, 0.0], [0.0, 0.0, 24.421]], "symbols": ["Zr", "Zr", "Zr", "Zr", "Zr", "Hf", "Hf", "Hf", "Hf", "Hf", "Zr", "Zr", "Zr", "Zr", "Zr", "Hf", "Hf", "Hf", "Hf", "Hf", "Zr", "Zr", "Zr", "Zr", "Zr", "Hf", "Hf", "Hf", "Hf", "Hf", "Zr", "Zr", "Zr", "Zr", "Zr", "Hf", "Hf", "Hf", "Hf", "Hf", "Zr", "Zr", "Zr", "Zr", "Zr", "Hf", "Hf", "Hf", "Hf", "Hf", "O", "O", "O", "O", "O", "O", "O", "O", "O", "O", "O", "O", "O", "O", "O", "O", "O", "O", "O", "O", "O", "O", "O", "O", "O", "O", "O", "O", "O", "O", "O", "O", "O", "O", "O", "O", "O", "O", "O", "O", "O", "O", "O", "O", "O", "O", "O", "O", "O", "O", "O", "O", "O", "O", "O", "O", "O", "O", "O", "O", "O", "O", "O", "O", "O", "O", "O", "O", "O", "O", "O", "O", "O", "O", "O", "O", "O", "O", "O", "O", "O", "O", "O", "O", "O", "O", "O", "O", "O", "O", "O", "O", "O", "O", "O", "O", "O", "O", "O", "O", "Al", "Al", "Al", "Al", "Al", "Al", "Al", "Al", "Al", "Al", "Al", "Al", "Al", "Al", "Al", "Al", "Al", "Al", "Al", "Al", "Al", "Al", "Al", "Al", "Al", "Al", "Al", "Al", "Al", "Al", "Al", "Al", "Al", "Al", "Al", "Al", "Al", "Al", "Al", "Al", "Al", "Al", "Al", "Al", "Al", "Al", "Al", "Al", "Al", "Al", "Al", "Al", "Al", "Al", "O", "O", "O", "O", "O", "O", "O", "O", "O", "O", "O", "O", "O", "O", "O", "O", "O", "O", "O", "O", "O", "O", "O", "O", "O", "O", "O", "O", "O", "O", "O", "O", "O", "O", "O", "O", "O", "O", "O", "O", "O", "O", "O", "O", "O", "O", "O", "O", "O", "O", "O", "O", "O", "O", "O", "O", "O", "O", "O", "O", "O", "O", "O", "O", "O", "O", "O", "O", "O", "O", "O", "O", "O", "O", "O", "O", "O", "O", "O", "O", "O"], "positions_angstrom": [[8.87, 4.25, 1.15], [6.41, 11.11, 0.94], [4.15, 6.38, 1.06], [1.91, 1.64, 1.13], [11.1, 8.31, 1.23], [9.87, 0.62, 1.55], [7.56, 7.21, 1.5], [5.54, 3.04, 1.47], [3.25, 9.73, 1.46], [1.08, 5.06, 1.42], [8.79, 9.66, 3.71], [6.59, 5.13, 3.86], [4.35, 0.64, 3.73], [2.11, 7.43, 3.79], [11.15, 2.89, 3.78], [9.89, 6.37, 4.08], [7.56, 1.85, 4.08], [5.33, 8.65, 4.09], [3.07, 4.09, 4.11], [0.8, 10.9, 4.1], [8.75, 4.09, 6.41], [6.52, 10.9, 6.39], [4.23, 6.37, 6.41], [1.96, 1.79, 6.41], [11.02, 8.63, 6.41], [9.98, 0.62, 6.73], [7.77, 7.43, 6.71], [5.5, 2.88, 6.75], [3.26, 9.7, 6.74], [0.97, 5.15, 6.73], [8.85, 9.72, 9.08], [6.64, 5.16, 9.01], [4.4, 0.58, 9.05], [2.13, 7.39, 9.01], [11.12, 2.87, 9.05], [9.89, 6.39, 9.35], [7.62, 1.85, 9.42], [5.4, 8.58, 9.41], [3.11, 4.0, 9.37], [0.83, 10.82, 9.3], [8.63, 4.16, 11.65], [6.52, 10.86, 11.7], [4.11, 6.28, 11.64], [1.88, 1.56, 11.53], [11.07, 8.76, 11.65], [10.01, 0.62, 12.18], [7.88, 7.42, 11.96], [5.33, 2.73, 12.23], [3.4, 9.54, 12.12], [0.8, 5.06, 11.89], [1.54, 8.6, 7.31], [11.14, 6.58, 5.81], [6.64, 8.87, 5.8], [8.85, 2.04, 5.82], [3.79, 1.73, 7.31], [4.36, 4.31, 5.84], [8.32, 10.84, 7.32], [10.58, 4.0, 7.31], [2.1, 11.1, 5.83], [6.08, 6.27, 7.26], [5.82, 1.3, 5.38], [8.11, 5.83, 5.38], [2.74, 5.67, 7.71], [1.32, 3.55, 5.41], [10.39, 10.37, 5.45], [0.46, 1.12, 7.73], [3.57, 8.13, 5.38], [9.53, 7.96, 7.76], [7.27, 3.42, 7.76], [5.05, 10.21, 7.79], [0.16, 1.29, 5.12], [1.62, 3.4, 8.06], [2.42, 5.83, 5.12], [10.65, 10.21, 8.04], [6.95, 3.54, 5.18], [6.15, 1.16, 8.04], [9.23, 8.11, 5.09], [4.7, 10.39, 5.12], [8.45, 5.68, 7.99], [3.9, 7.96, 8.01], [0.39, 6.31, 8.45], [7.18, 8.53, 8.45], [7.74, 11.12, 4.63], [5.46, 6.62, 4.71], [4.91, 3.99, 8.49], [9.41, 1.78, 8.48], [3.2, 2.03, 4.63], [10.02, 4.34, 4.67], [0.96, 8.87, 4.65], [2.7, 10.82, 8.5], [7.1, 8.55, 3.1], [4.88, 3.96, 3.21], [2.65, 10.95, 3.12], [7.73, 11.18, 9.98], [0.95, 8.81, 9.93], [3.21, 1.97, 9.95], [9.4, 1.78, 3.21], [0.38, 6.42, 3.09], [5.39, 6.54, 9.83], [10.09, 4.37, 10.0], [10.55, 10.3, 2.88], [0.21, 1.2, 10.3], [3.85, 8.01, 2.74], [2.47, 5.74, 10.24], [1.62, 3.41, 2.79], [8.37, 5.67, 2.8], [4.76, 10.34, 10.51], [7.05, 3.6, 10.34], [6.05, 1.22, 2.71], [9.31, 8.12, 10.42], [2.8, 5.65, 2.52], [10.32, 10.44, 10.64], [7.31, 3.42, 2.56], [5.75, 1.35, 10.72], [3.54, 8.06, 10.67], [9.45, 7.93, 2.42], [5.09, 10.22, 2.46], [0.41, 1.15, 2.49], [1.32, 3.48, 10.72], [8.08, 5.89, 10.55], [1.54, 8.61, 2.07], [11.13, 6.62, 11.18], [10.65, 4.05, 2.08], [8.15, 10.96, 1.96], [2.12, 10.93, 11.2], [3.78, 1.83, 1.8], [5.93, 6.19, 2.24], [4.38, 4.24, 11.23], [8.91, 2.03, 11.16], [6.8, 8.9, 11.01], [6.1, 0.91, 13.22], [7.54, 8.67, 0.1], [8.98, 2.18, 0.49], [4.7, 4.49, 0.23], [10.07, 10.07, 0.39], [11.14, 6.46, 0.52], [5.91, 6.85, 12.34], [3.41, 1.98, 12.77], [1.51, 8.54, 12.79], [1.37, 3.88, 13.91], [2.88, 10.44, 13.91], [4.48, 10.78, 0.09], [2.36, 5.93, 12.73], [3.62, 8.17, 0.12], [7.1, 3.38, 12.96], [1.59, 8.43, 15.29], [8.63, 6.1, 0.17], [7.41, 10.86, 23.4], [5.21, 9.79, 13.18], [9.83, 8.9, 20.15], [9.03, 5.13, 19.96], [8.56, 6.88, 17.68], [10.12, 1.21, 18.19], [2.89, 2.91, 14.2], [4.47, 5.18, 15.2], [10.06, 6.0, 23.3], [6.4, 0.33, 14.84], [1.66, 0.9, 16.51], [3.04, 3.88, 20.25], [2.05, 10.23, 20.75], [4.22, 9.95, 15.01], [0.06, 3.18, 20.41], [7.28, 2.5, 23.4], [0.27, 8.11, 22.42], [7.92, 2.73, 14.36], [8.84, 9.58, 23.41], [10.97, 2.99, 13.95], [8.9, 7.7, 21.15], [1.64, 1.08, 19.18], [1.2, 9.92, 14.2], [9.37, 4.0, 16.65], [10.18, 7.36, 14.74], [3.59, 8.55, 22.81], [6.3, 6.46, 20.35], [2.21, 8.64, 16.95], [6.31, 10.3, 22.12], [6.26, 3.38, 20.48], [8.58, 1.96, 20.64], [6.13, 8.15, 17.0], [5.63, 7.81, 13.89], [1.77, 2.97, 22.92], [3.63, 0.14, 23.11], [10.24, 10.59, 20.67], [5.94, 4.86, 17.91], [0.21, 5.85, 18.6], [0.23, 10.67, 23.83], [2.92, 5.66, 17.48], [2.11, 7.17, 14.05], [4.34, 11.0, 17.5], [4.99, 9.21, 19.62], [4.44, 1.08, 20.45], [7.68, 5.75, 14.75], [2.12, 5.9, 22.65], [6.89, 0.1, 19.47], [8.22, 10.31, 16.96], [0.97, 4.97, 15.4], [11.02, 9.96, 16.59], [10.17, 2.47, 23.43], [6.59, 7.78, 23.12], [8.68, 9.51, 14.08], [0.04, 8.34, 19.31], [7.33, 1.99, 17.19], [6.05, 4.99, 23.41], [3.05, 7.24, 19.77], [3.09, 7.38, 17.78], [8.72, 2.06, 22.41], [0.78, 10.98, 15.64], [9.32, 5.99, 21.57], [2.78, 10.09, 22.42], [6.22, 3.53, 22.29], [5.28, 8.53, 15.49], [7.86, 8.63, 17.33], [0.81, 8.94, 23.84], [4.99, 7.48, 19.87], [2.49, 4.29, 21.94], [1.38, 3.39, 0.17], [10.04, 9.06, 15.4], [4.44, 4.9, 16.96], [2.76, 5.82, 15.36], [7.01, 1.81, 15.49], [7.11, 3.96, 0.05], [7.31, 0.3, 17.76], [0.31, 6.38, 14.47], [8.11, 3.69, 20.32], [2.72, 1.6, 23.39], [3.1, 5.34, 19.3], [8.45, 10.69, 12.71], [8.92, 6.61, 15.73], [2.76, 0.54, 20.51], [8.99, 5.08, 17.99], [6.65, 6.46, 17.43], [1.66, 2.83, 19.76], [8.09, 4.15, 15.41], [10.84, 4.72, 19.77], [10.46, 4.13, 12.66], [10.8, 3.88, 15.59], [5.93, 6.09, 14.79], [3.24, 9.93, 16.53], [4.99, 0.3, 21.97], [2.42, 5.83, 24.38], [1.16, 5.23, 17.23], [0.72, 9.17, 17.81], [10.33, 7.15, 18.27], [1.21, 6.99, 19.49], [6.79, 1.63, 20.37], [5.92, 6.69, 24.34], [5.35, 9.42, 17.93], [10.17, 2.09, 19.77], [10.03, 4.22, 23.78], [0.82, 8.93, 20.98], [0.47, 1.38, 17.76], [0.46, 6.36, 22.45], [7.39, 8.26, 13.83], [11.12, 10.36, 13.11], [8.74, 0.16, 20.06], [6.4, 10.02, 20.37], [3.22, 9.2, 19.84], [5.86, 4.94, 19.68], [5.29, 8.89, 22.57], [4.41, 3.8, 14.14], [9.68, 8.09, 13.13], [2.34, 2.1, 15.56], [5.06, 0.3, 19.0], [9.43, 1.98, 13.91], [3.82, 7.71, 13.43], [9.08, 2.33, 17.27], [6.45, 3.23, 17.89], [4.44, 2.83, 20.34], [3.03, 7.17, 21.81], [0.19, 2.75, 22.12], [5.07, 11.32, 15.81], [6.42, 6.26, 22.09], [1.81, 10.99, 0.52], [8.32, 5.71, 13.1], [10.29, 10.56, 22.42], [9.86, 7.98, 22.9], [2.79, 0.63, 17.86], [0.39, 1.65, 12.93], [7.74, 8.71, 22.04], [6.2, 1.6, 0.1], [11.13, 1.09, 24.24], [9.82, 10.91, 17.45], [7.78, 10.55, 15.27], [0.52, 11.18, 19.99], [7.98, 6.81, 19.73]]}, "run_times": ["r²SCAN relaxation (285 atoms): 179 s on 16 vCPUs (AMD EPYC).", "r²SCAN single point with a search for lower states in the DFT code (285 atoms): 318 s on 16 vCPUs (AMD EPYC).", "HSE06 relaxation (285 atoms): 685 s on 16 vCPUs (AMD EPYC).", "HSE06 single point with a search for lower states in the DFT code (285 atoms): 51 s on one H200.", "HISS single point with a search for lower states in the DFT code (285 atoms): 72 s on one H200.", "TASK single point with a search for lower states in the DFT code (285 atoms): 287 s on 16 vCPUs (AMD EPYC)."]}